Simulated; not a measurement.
{"formula": "V4PtGa", "space_group": "Cmc2_1", "property": "Bader charges", "method": {"name": "r²SCAN, with Bader's analysis of the density", "program": "our DFT code", "known_error": "In our tests on over 100 crystals, our DFT code's and VASP's mean charges of an element differed by 0.01 e in the median, and by about 0.3 e at most, in perchlorates, where our DFT code's match a calculation with all the electrons."}, "notes": ["Sites are numbered by element in the order of the structure's list, and are given only where an element's atoms differ by 0.05 e or more.", "A Bader charge is not an oxidation state: in a salt it's usually smaller, and in an alloy it also counts how the atoms share the space.", "Our own script averages the atoms' charges, and gives any maximum of the density on a bond between two like atoms of a non-metal or metalloid to those atoms.", "Electrons between the atoms, as in an electride, count as an atom's unless the density has a maximum there.", "The values leave out spin–orbit coupling."], "structure": {"cell": {"a": 3.107, "b": 12.704, "c": 8.34}, "sites": [["V", "4a", 0, 0.007, 0], ["V", "4a", 0, 0.1678, 0.2278], ["V", "4a", 0, 0.3345, 0.491], ["V", "4a", 0, 0.4886, 0.7406], ["Pt", "4a", 0, 0.1604, 0.7392], ["Ga", "4a", 0, 0.3371, 0.9825]], "relaxed_in": "r²SCAN", "starting_structure": "a calculated one from the Alexandria database"}, "values": {"mean_charges_e": {"V": 0.48, "Pt": -1.54, "Ga": -0.37}, "charges_of_unlike_sites_e": {"V1": 0.44, "V2": 0.43, "V3": 0.57, "V4": 0.46}, "mean_basin_volumes_Å3": {"V": 11.7, "Pt": 20.6, "Ga": 14.9}}, "ground_state": {"method": "r²SCAN", "program": "our DFT code", "energy_above_hull_meV_per_atom": 99, "magnetic_order": "none"}, "run_times": {"this_property": ["Our DFT code, r²SCAN single point with Bader charges (12 atoms, 640 k-points): 54 s on 16 vCPUs (Intel Xeon)."]}}